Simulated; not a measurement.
{"formula": "MgGeTe2", "space_group": "R-3m", "property": "point defect", "of": {"defect": "Te vacancy"}, "method": {"name": "HSE06 supercell at one k-point, with the atoms held where r²SCAN+rVV10 left them after a search in PBEsol, and corrected for its size", "program": "VASP 6.6.1, with our DFT code for the band gap and the permittivities, and pydefect 0.10.1 for the correction", "known_error": "Seven anion vacancies' levels were 0.5 eV from measured ones on average."}, "notes": ["Charges from +2 to 0 were calculated, in a supercell of 48 atoms whose images lie 11.1 Å apart. There, at one mean-value k-point, away from Γ, VASP relaxed seven defect structures with PBEsol, and then, with r²SCAN+rVV10, the best at each charge that the defect held. A relaxation stops, often at its first step in the second functional, once it is predicted to gain under 4 meV more in the first or 8 meV in the second, and that gain is counted. One that runs out of steps may have up to 50 meV left. The size correction (after Kumagai and Oba) uses a static permittivity of 61 to over 200 by axis."], "caution": "Some of these results are doubtful; see the notes after them.", "structure": {"cell": {"a": 4.226, "c": 20.531}, "sites": [["Mg", "3a", 0, 0, 0], ["Ge", "3b", 0, 0, 0.5], ["Te", "6c", 0, 0, 0.2508]], "relaxed_in": "r²SCAN+rVV10", "starting_structure": "a calculated one from the Alexandria database"}, "values": {"host_band_gap_eV": 0.63, "stable_charges": [2, 0], "further_charges_may_be_stable": true, "transition_levels": [{"charges": "+2/0", "above_valence_band_eV": 0.54, "below_conduction_band_eV": 0.09}]}, "ground_state": {"method": "r²SCAN+rVV10", "program": "our DFT code", "energy_above_hull_meV_per_atom": 80, "magnetic_order": "none"}, "notes_on_the_results": {"notes": ["VASP then ran HSE06 on three of the defect's structures and on the perfect cell, with the atoms held. Those are the states that were stable in r²SCAN or might become so, and the hybrid hasn't tested any other charge. The valence-band top is the perfect cell's highest level, moved by r²SCAN's step from its k-point to the true top, and the gap of 0.6 eV is HSE06's by our DFT code. These values leave out spin–orbit coupling, which narrows the ground state's gap by 0.07 eV.", "As the Fermi level rises through the gap, the defect's charge goes from +2 to 0. (+2/0) lies 0.54 eV above the valence-band top and 0.09 eV below the conduction-band bottom. It takes more than one electron at once, but there the charge +1 lies 0.09 eV higher by a hydrogen-like estimate, so near that a negative U isn't shown. No negative state was found to be stable in the gap.", "Counting from the valence-band top, the study from r²SCAN+rVV10's energies, in the same gap, has (+2/0) at 0.46 eV.", "At a charge of +2, its 3 nearest Mg (at first 2.97 Å away) move about 0.25 Å outwards, and its 3 nearest Ge (at first 2.99 Å away) move about 0.15 Å outwards. At a charge of 0, its 3 nearest Mg (at first 2.97 Å away) move about 0.2 Å outwards, and its 3 nearest Ge (at first 2.99 Å away) move about 0.6 Å inwards.", "No run was made at a negative charge, since the search stops where PBEsol shows no level of the defect's own for more electrons, so such a state isn't ruled out.", "The study in r²SCAN has these doubts, which the hybrid hasn't tested. With the Fermi level at the conduction-band bottom, Ge on Te's site and a distant vacancy of Ge together cost 2.5 eV less, so there this vacancy may turn into such a pair.", "The remaining notes are on the crystal's structure and ground state.", "In r²SCAN+rVV10, a gap as narrow as this crystal's is often half the real one, or less."]}, "run_times": {"this_property": ["Our DFT code, r²SCAN single point, 2 runs (4 atoms): 5 s (108 k-points) and 5 s (392 k-points) on 4 vCPUs (AMD EPYC).", "Our DFT code, r²SCAN single point with band energies, 5 runs (4 atoms): from 5 s (242 k-points, bands at 19 k-points) to 9 s (242 k-points, bands at 150 k-points) on 4 vCPUs, summing to 33 s.", "Our DFT code, HSE06 single point with band energies (4 atoms, 196 k-points, bands at 7 k-points): 70 s on 16 vCPUs (Intel Xeon).", "Our DFT code, r²SCAN DFPT Γ-point phonons, permittivity and Born charges with their ground state (4 atoms, 196 k-points, 784-point k-mesh for the density and further k-points of its own for the field's response): 92 s on 4 vCPUs (Intel Xeon).", "Our DFT code, r²SCAN DFPT Γ-point phonons with their ground state (4 atoms, 500 k-points): 17 s on 16 vCPUs (Intel Xeon).", "pydefect, finite-size charge corrections, 8 runs: 2 to 3 s each on 4 vCPUs, summing to 21 s.", "Its runs, timed or not, include those on the perfect crystal, and the semilocal search for the defect's structures."]}}